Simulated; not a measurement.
{"step": "Mo(N(CH3)2)4* → Mo(CH3NCH2)(N(CH3)2)3* + H*", "covered_by": "Zn*, 25 in the cell, or 14.3 a nm²", "face": "Mo(110)", "about": "Part of a network of reactions for the thermal atomic layer deposition of Mo on itself. The slab was cut from the crystal at rev-vdW-DF2's lattice (a = 3.149 Å), and is 6.7 Å thick, with its lowest 50% of atoms held. In rev-vdW-DF2's tests of this slab with Cl, CO and an adatom, a finer k-mesh than the energies' moved an energy of adsorption by up to 0.03 eV (1.5%), a wider cell (where the site was the same) by 0.02 eV (0.8%), and more held layers by 0.02 eV (0.9%), where the percentages are of those energies' mean size. ", "method": "Plane-wave PAW DFT in our DFT code. rev-vdW-DF2 made the structures and vibrations, from starts that learned potentials proposed, and r²SCAN+rVV10, optB88-vdW and RPBE are single points on those structures. optB88-vdW is close kin to rev-vdW-DF2, so their agreement shows little. RPBE has no dispersion, so it binds large fragments too weakly, to the slab and to each other. A star marks what is adsorbed. Energies are electronic, with no zero-point energy unless they say so. PET-MAD ran with D3 dispersion. The slab is Mo100, with its lowest 50 atoms held, in a cell of 1.75 nm² by 27.5 Å, with a dipole correction. Its k-mesh is 2×2 shifted for structures and 3×3 for energies, which are extrapolated from a Gaussian smearing of 0.2 eV. Each energy had a search for lower electronic states. rev-vdW-DF2's also tested for a magnet, and the other methods have spin only where it found one. In a bond or a structure the slab's atoms are marked (s) and the layer's (l), and z is from the slab's highest atom under the layer alone. Atoms count as bonded within 1.22 times the sum of their covalent radii plus 0.1 Å, and hollows of different stacking aren't told apart. Wavenumbers are with the slab held still, so by the reduced mass the stretch of a bond to one of its atoms is too low, by up to about half where that atom is much the lighter. The layer is held still too, so the stretch of a heavy atom's bond to one of its light atoms can be several times too low. The layer serves as the surface. Its atoms stay near their places in the lowest arrangement found in which all touch the slab, and none of the slab's moves by over about 1.8 Å. Each energy is taken against that layer alone. Whatever the equation names is added to the whole layer. Whether such a layer would form, or last at a process's temperature, isn't tested here. Each reactant and product is at its lowest found, in a cell of its own with the whole layer. But Mo(N(CH3)2)4* was sought by landing the free molecule, so a lower form may lie behind a barrier. A path may pass through such a form, and the values still count from the given one.", "the_layer_alone_in_rev-vdW-DF2": {"copies_by_their_bonds": {"Zn to 4 Mo": 25}, "contacts_of_bonding_length_between_copies": {"Zn–Zn": 50}}, "search": "The learned potential PET-MAD began 18 scans and 40 guesses with the bonds half made, and refined the lowest. DFT tried 3 of its lowest paths, and a lower one may exist. Moves between sites are taken to be faster than the step.", "known_errors": ["Against 15 barriers of small molecules on Ru, Rh, Ir and NiAl, derived from measurements (three are those of functionals that match molecular beams, one of them RPBE), the mean absolute error was 0.41 eV (46% of the mean size) in rev-vdW-DF2, 0.50 (55%) in r²SCAN+rVV10, 0.35 (39%) in optB88-vdW and 0.16 (18%) in RPBE. On average rev-vdW-DF2 put the 7 from the gas 0.56 eV (77%) too low, the 5 splittings on the surface 0.29 eV (31%) too low and the 3 recombinations 0.28 eV (22%) too high. In rev-vdW-DF2, 29 differences between them of over 0.2 eV (0.87 on average) were 58% off, and 86% had the right sign. So rev-vdW-DF2 missed our pass mark (0.2 eV and 25%, with differences under 50% off and 85% right in sign). RPBE met it. Trends between faces are barely tested. No measured case had a halogen, a precursor or a large ligand, or was on Mo or a silicide.", "In all 26 whole reactions that were checked against tabulated enthalpies (of metal halides, carbonyls and RuO₄), all four methods put the way from the gaseous precursor to the film too far uphill, by a mean 1.6 to 1.9 eV a molecule (47% to 57% of the mean size). Their spread doesn't show this error, and how it's shared among the steps is unknown.", "That check is of clean faces. Among spectators only two values were checked, water's binding among O on Ru and CO's barrier to burning among O on Rh (with 0.44 of a layer, against the measured 0.5), and the mean absolute error was 0.18 eV (20% of the mean size) in rev-vdW-DF2, 0.33 (37%) in r²SCAN+rVV10, 0.18 (21%) in optB88-vdW and 0.27 (30%) in RPBE. These are too few for a pass.", "A lower arrangement may exist. A fragment that is no step's reactant has seldom had such a start.", "Of 161 random states and tops on covered faces, a search twice as long from another seed found one lower by over 0.1 eV for 29 (18%), by 1.12 eV at most, and only a higher one for 25. It found one for 1 of the 2 that had none.", "In 14 random cases with no spin in the narrower cells, VASP's r²SCAN+rVV10 gave the saddles' heights over their two ends within 0.008 eV of this program's on average (1.0% of their mean size), and 0.04 eV at worst."], "outcome": "The top is a saddle that was converged on DFT's forces, with a negative curvature along its mode. DFT relaxations from its two sides gave the structures before and after it. Those could stop at 0.05 eV/Å, so either may be a shelf and no true minimum.", "top_above_the_reactants_eV": {"covered": {"rev-vdW-DF2": 1.48, "r²SCAN+rVV10": 1.05, "optB88-vdW": 1.45, "RPBE": 3.18, "range": "2.13 eV, 119% of their mean size (0.43 eV without RPBE)"}, "clean": {"rev-vdW-DF2": 0.39, "r²SCAN+rVV10": 0.44, "optB88-vdW": 0.45, "RPBE": 0.21}}, "top_above_the_free_molecule_eV": {"covered": {"rev-vdW-DF2": 0.51, "r²SCAN+rVV10": -0.07, "optB88-vdW": 0.31, "RPBE": 3.06, "range": "3.13 eV, 317% of their mean size (0.58 eV without RPBE)", "signs": "differ"}, "clean": {"rev-vdW-DF2": -3.62, "r²SCAN+rVV10": -3.97, "optB88-vdW": -3.53, "RPBE": -0.26}}, "rise_of_the_top_from_the_clean_face_eV": {"rev-vdW-DF2": 4.12, "r²SCAN+rVV10": 3.9, "optB88-vdW": 3.84, "RPBE": 3.33, "range": "0.79 eV, 21% of their mean size (0.28 eV without RPBE)", "signs": "agree"}, "rates": {"about": "By transition-state theory, at kT/h over the highest in free energy of the top and the two sides, with no tunnelling, diffusion or count of equivalent paths. Where two fragments meet, a constant is per site, and is to be multiplied by both coverages. The adsorbate's atoms vibrate harmonically on a rigid slab, with imaginary modes and those under 50 cm⁻¹ raised to that, which understates the entropy of what is loosely bound. They leave out the layer's own vibrations and the entropy of its arrangements. The products apart have no energy here, so no rise to them is counted.", "°C": [200, 300, 400], "forward": {"rev-vdW-DF2_zero_point_change_to_the_top_eV": -0.14, "rev-vdW-DF2_prefactor_over_the_top_at_300_°C_per_s": "9.7e+09", "log10_rate_constant_per_s": {"rev-vdW-DF2": [-4.3, -1.8, -0.1], "r²SCAN+rVV10": [0.3, 2.0, 3.2], "optB88-vdW": [-4.0, -1.6, 0.2], "RPBE": [-22.4, -16.8, -12.8], "range": [22.7, 18.8, 16.0], "range_without_RPBE": [4.6, 3.8, 3.3]}}, "from_the_gas": {"about": "Of an ideal gas that is trapped at every collision, and then either leaves or takes this step, on 15 sites a nm².", "collisions_per_site_and_s_at_10_Pa": [4900.0, 4400.0, 4100.0], "log10_chance_per_collision": {"rev-vdW-DF2": [-12.4, -11.5, -10.8], "r²SCAN+rVV10": [-6.3, -6.5, -6.5], "optB88-vdW": [-10.4, -9.8, -9.4], "RPBE": [-39.6, -34.0, -30.0], "range": [33.3, 27.5, 23.5], "range_without_RPBE": [6.1, 5.0, 4.3]}}}, "in_rev-vdW-DF2": {"apart": {"Mo(N(CH3)2)4*": "no bond to the slab"}, "along_the_path": {"before": {"eV_against_the_top_on_the_structures_mesh": -0.92, "parting_C25–H27_Å": 1.11, "bonded": "N to 1 Zn (×2)"}, "top": {"eV_against_the_top_on_the_structures_mesh": 0.0, "parting_C25–H27_Å": 2.13, "bonded": "Mo to 1 Zn; N to 1 Zn (×2); H to 1 Zn"}, "after": {"eV_against_the_top_on_the_structures_mesh": -0.14, "parting_C25–H27_Å": 2.83, "bonded": "Mo to 2 Zn; N to 1 Zn (×2); H to 2 Zn"}}, "at_the_top": {"bonds_to_the_slab_Å": {"Mo1–Zn(l)": [3.13], "N6–Zn(l)": [2.18], "H27–Zn(l)": [1.63], "N33–Zn(l)": [2.19]}, "own_bonds_Å": {"Mo1–N6": 2.08, "C2–N6": 1.47, "N6–C7": 1.47, "Mo1–N15": 1.98, "C11–N15": 1.46, "N15–C16": 1.46, "Mo1–N24": 2.07, "C20–N24": 1.47, "N24–C25": 1.31, "Mo1–N33": 2.08, "C29–N33": 1.47, "N33–C34": 1.47}, "bader_charge_e": -0.31, "bader_charges_e": {"Mo1": 1.56, "C2": 0.28, "N6": -1.09, "C7": 0.29, "C11": 0.32, "N15": -1.03, "C16": 0.33, "C20": 0.29, "N24": -1.16, "C25": 0.54, "C29": 0.27, "N33": -1.09, "C34": 0.3}, "work_function_eV": {"the_layer_alone": 4.58, "with_it": 3.17}, "moment_of_the_cell_μB": 1.03, "wavenumbers_cm-1": "408i 41 49 60 66 75 87 103 121 133 137 146 162 172 181 188 202 206 217 217 224 233 250 264 277 304 308 333 340 346 352 359 380 399 422 461 500 509 543 577 638 809 872 876 912 920 1000 1006 1015 1045 1049 1052 1059 1088 1089 1091 1096 1101 1107 1119 1178 1183 1194 1215 1361 1365 1368 1380 1383 1388 1392 1395 1401 1406 1408 1413 1415 1420 1424 1428 1433 1436 1440 1447 1451 1457 1466 1521 2833 2840 2844 2849 2868 2877 2887 2890 2901 2904 2910 2920 2926 2962 2973 2974 2984 2988 3023 3033 3047 3078 3170", "structure_Å": "Mo1 0.00 0.00 5.07; C2 -0.59 2.86 5.08; H3 -1.60 2.51 4.83; H4 -0.49 2.97 6.18; H5 -0.49 3.87 4.63; N6 0.44 1.96 4.53; C7 1.74 2.44 5.01; H8 2.56 1.91 4.52; H9 1.84 2.32 6.11; H10 1.86 3.52 4.77; C11 -1.10 0.83 7.72; H12 -1.68 0.16 8.38; H13 -0.68 1.64 8.35; H14 -1.79 1.28 7.00; N15 -0.03 0.09 7.05; C16 0.86 -0.45 8.08; H17 1.20 0.36 8.75; H18 1.74 -0.93 7.66; H19 0.32 -1.19 8.71; C20 1.42 -2.58 5.65; H21 0.54 -2.66 6.31; H22 1.21 -3.13 4.71; H23 2.28 -3.04 6.14; N24 1.69 -1.17 5.32; C25 2.95 -0.82 5.38; H26 3.69 -1.50 5.81; H27 3.98 -1.54 3.67; H28 3.25 0.20 5.15; C29 -2.87 -0.28 5.07; H30 -3.81 -0.64 4.60; H31 -2.97 -0.42 6.16; H32 -2.80 0.79 4.82; N33 -1.73 -1.03 4.53; C34 -1.85 -2.41 5.01; H35 -2.82 -2.84 4.70; H36 -1.06 -3.05 4.59; H37 -1.80 -2.46 6.12; Zn(l) 1.11 -0.82 2.26; Zn(l) 0.28 1.76 2.37; Zn(l) 3.90 -0.77 2.24; Zn(l) -1.58 -0.83 2.36"}}, "notes": ["Mo(N(CH3)2)4* is bound differently on the clean face (Mo to 4 Mo; N to 1 Mo (×3)), so the two faces' values are of unlike states.", "Mo(N(CH3)2)4* is taken as it lands from the gas, with no full bond from its Mo to the slab. A form with one may be much lower, and may be the one in which it lands on another face.", "The two faces' tops are bound in unlike ways, so their difference includes a change of path."], "doubts": ["Some of these results are doubtful; see the notes after them."], "notes_on_the_results": {"doubts": ["In rev-vdW-DF2 1 of 4 starts of Mo(N(CH3)2)4* on the clean face didn't stay as they were. The lowest of those became Mo(N(CH3)2)3* + N(CH3)2*, 0.15 eV above the given state, which may be short-lived."]}, "run_times": ["a search for a fragment's layers with the learned potential PET-MAD (137 atoms): 2,254 s on 16 vCPUs (AMD EPYC).", "anneals by molecular dynamics, and relaxations with a learned potential, and not DFT (125 atoms): 164 s on one shared H100.", "relaxations with a learned potential, and not DFT (125 atoms): 1 s on one shared H100.", "rev-vdW-DF2 relaxation of a slab in our DFT code (125 atoms): 340 s on 16 vCPUs (Intel Xeon).", "rev-vdW-DF2 single point on a slab in our DFT code, with a search for lower electronic states, 2 runs (125 atoms): 100 to 815 s each on 16 vCPUs (AMD EPYC).", "a search for a fragment's poses with the learned potential PET-MAD (162 atoms): 1,086 s on 16 vCPUs (AMD EPYC).", "a search for a step's saddles with the learned potential PET-MAD (162 atoms): 4,177 s on 16 vCPUs (Intel Xeon).", "rev-vdW-DF2 search for a saddle and its ends in our DFT code, with the learned potential PET-MAD choosing the steps (162 atoms): 22,011 s on 16 vCPUs (Intel Xeon).", "a run of our DFT code that needed more memory (125 atoms): 454 s on 16 vCPUs (Intel Xeon).", "rev-vdW-DF2 single point on a slab in our DFT code, with a search for lower electronic states, 2 runs (125 to 162 atoms): 301 to 438 s each on 32 vCPUs (AMD EPYC).", "r²SCAN+rVV10 single point on a slab in our DFT code, with a search for lower electronic states (125 atoms): 377 s on 16 vCPUs (AMD EPYC).", "optB88-vdW single point on a slab in our DFT code, with a search for lower electronic states (125 atoms): 149 s on 16 vCPUs (AMD EPYC).", "RPBE single point on a slab in our DFT code, with a search for lower electronic states (125 atoms): 148 s on 16 vCPUs (AMD EPYC).", "r²SCAN+rVV10 single point on a slab in our DFT code, with a search for lower electronic states (162 atoms): 655 s on 32 vCPUs (AMD EPYC).", "optB88-vdW single point on a slab in our DFT code, with a search for lower electronic states (162 atoms): 377 s on 32 vCPUs (AMD EPYC).", "RPBE single point on a slab in our DFT code, with a search for lower electronic states (162 atoms): 300 s on 32 vCPUs (AMD EPYC).", "rev-vdW-DF2 force constants of an adsorbate by finite differences in our DFT code, 7 runs (162 atoms): 2,551 to 6,498 s each on 16 vCPUs (AMD EPYC, Intel Xeon)."]}